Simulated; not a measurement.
{"material": "amorphous Si₅₆B₄₄ oxide", "nominal_atomic_percent": {"B": 15.83, "O": 64.03, "Si": 20.14}, "how_its_cells_were_made": "The learned potential PET-MAD-S 1.6 cooled 6 melts of about 101 atoms (starting temperature 4300 to 4500 K) at 120 K/ps, with its pressure corrected to DFT's, to 45% of their starting temperature, and then to 300 K in a few ps. VASP, in r²SCAN+rVV10 without spin, then relaxed each glass's atoms and volume at 0 K. Springs kept the hot anions from pairing. So fast a quench leaves more disorder than a real glass has, and the composition may really crystallise or unmix.", "cell": "Number 1 of 6. One cell's values scatter about the glass's.", "atoms_in_the_cell": {"B": 16, "O": 64, "Si": 20}, "structure": {"method": "A learned potential's quench, last relaxed in r²SCAN+rVV10 by our DFT code.", "cubic_cell_side_angstrom": 11.006, "positions_angstrom": {"B": [[8.14, 3.8, 5.42], [0.41, 7.8, 8.09], [0.38, 6.44, 2.21], [4.0, 3.08, 6.69], [3.19, 6.94, 4.91], [5.15, 2.65, 2.98], [5.46, 2.58, 0.51], [7.68, 0.36, 6.22], [8.26, 1.86, 4.18], [4.78, 6.36, 6.76], [3.18, 2.89, 10.23], [7.3, 6.25, 0.36], [10.43, 4.31, 5.24], [5.52, 7.42, 1.83], [9.6, 7.25, 6.68], [10.57, 6.66, 4.44]], "O": [[6.62, 7.2, 1.01], [10.85, 7.21, 3.23], [6.15, 10.47, 4.24], [3.15, 2.01, 6.79], [8.32, 1.18, 3.02], [8.11, 9.52, 2.84], [0.01, 5.37, 4.63], [2.05, 10.24, 9.5], [5.66, 2.2, 1.77], [4.95, 3.33, 7.66], [3.86, 10.91, 5.41], [0.05, 5.43, 10.03], [3.92, 3.96, 5.66], [6.54, 0.66, 6.94], [2.12, 6.81, 5.91], [6.23, 9.13, 7.54], [8.62, 6.46, 10.99], [7.13, 8.24, 5.05], [8.83, 1.64, 9.63], [8.3, 10.16, 6.37], [5.07, 1.8, 4.04], [4.51, 6.95, 5.58], [10.91, 0.54, 8.7], [10.61, 6.86, 7.52], [6.75, 10.99, 9.45], [4.38, 3.05, 10.91], [11.0, 9.09, 8.17], [1.8, 0.36, 1.46], [4.73, 3.92, 3.1], [9.03, 3.96, 10.85], [8.26, 1.28, 5.41], [7.28, 4.06, 8.68], [0.0, 3.08, 5.14], [10.52, 5.56, 1.56], [4.41, 10.87, 8.48], [5.73, 8.31, 2.84], [3.86, 6.19, 7.77], [2.68, 8.89, 1.53], [6.69, 5.03, 0.07], [4.29, 6.9, 1.68], [1.67, 6.58, 1.85], [1.56, 4.91, 7.84], [6.02, 5.82, 7.08], [6.99, 3.66, 6.09], [3.14, 5.78, 3.98], [6.73, 2.43, 10.71], [1.61, 1.08, 4.78], [10.23, 10.77, 1.85], [1.67, 7.46, 8.44], [2.26, 3.33, 3.65], [8.43, 7.65, 7.24], [0.21, 2.02, 2.74], [8.24, 3.23, 4.15], [10.96, 1.65, 0.15], [2.9, 1.68, 9.68], [9.23, 4.46, 5.91], [1.74, 10.75, 6.98], [2.29, 3.92, 10.15], [2.99, 8.02, 3.95], [4.02, 10.84, 2.73], [7.89, 0.17, 0.73], [0.02, 3.09, 8.95], [3.99, 10.77, 0.14], [9.81, 7.34, 5.34]], "Si": [[2.91, 7.51, 2.4], [1.02, 2.41, 4.08], [9.86, 5.38, 0.11], [0.99, 4.35, 9.24], [5.95, 10.65, 8.07], [6.28, 4.26, 7.4], [3.5, 4.26, 4.12], [0.31, 0.93, 1.56], [6.81, 9.08, 3.72], [3.37, 0.12, 9.7], [7.61, 0.93, 10.39], [10.47, 1.76, 9.63], [2.29, 6.33, 7.43], [4.74, 0.2, 4.1], [2.58, 0.7, 6.01], [8.64, 10.88, 2.16], [7.52, 3.92, 10.25], [3.1, 10.42, 1.49], [7.48, 8.75, 6.55], [0.94, 10.39, 8.32]]}}, "density": {"method": "The volume that VASP's r²SCAN+rVV10 gave after the learned potential's quench.", "known_error": "It was 4% from the measured density (root mean square) in 45 oxide glasses and dense films.", "g_per_cm3": 2.19}, "thermal_conductivity": {"method": "Calculated by the harmonic theory of Allen and Feldman, in r²SCAN+rVV10 without spin, by our plane-wave PAW DFT code. That relaxed the cell's atoms again at its volume, to 0.003 eV/Å, and found its force constants by perturbation theory, at 500 eV and Γ. They were interpolated to 4×4×4 wavevectors, with the long-ranged forces of the Born charges. A mode's diffusivity sums its couplings to the others by the heat flux, and we gave that sum's delta function a Gaussian's standard deviation of 1.7 meV, which is four spacings of the lower half of the modes. The modes have Bose–Einstein statistics, and the structure is frozen at every temperature. Anharmonicity, the long free paths of sound waves, any electrons' heat and a film's interfaces are left out.", "known_error": "It usually reads low, and it failed its check on films. For about 55 bulk oxide glasses at room temperature, it gave a median 0.8 of the measured value, and 0.65 to 1.1 for eight in ten. About a quarter of those were measured as diffusivities, which we multiplied by our own heat capacities. For 19 oxide and nitride films the median was 0.8 too, but that range was 0.5 to 1.6, and it predicted the changes between one laboratory's films no better than assuming none. In–Zn and In–Ga–Zn oxides read 0.45 to 0.75, and no oxide of Hf or Zr could be checked. Other temperatures are nearly unchecked, and the cold values can be much lower still, as Si₃N₄'s was at 100 K.", "at_300_k_w_per_m_k": 0.776, "along_x_y_and_z_at_300_k_w_per_m_k": [0.89, 0.595, 0.844], "by_temperature_w_per_m_k": {"100 K": 0.376, "150 K": 0.52, "200 K": 0.629, "250 K": 0.711, "300 K": 0.776, "400 K": 0.87, "500 K": 0.932, "600 K": 0.975}}, "dielectric_response": {"method": "Perturbation theory in r²SCAN+rVV10 by our DFT code, on a shifted 2×2×2 mesh, with the ions' part from the harmonic modes at Γ. One soft mode can dominate that part in a cell.", "known_error": "These weren't themselves checked against measurements. In 356 oxide cells both constants were a median 2% above those of a method in VASP, whose static constant erred by about 25% against measured oxides. That one was 1.6 to 1.8 times too high for five of nine films with much La or Zr, and only 0.4 to 0.6 of the four highest measured constants, those of Nb₂O₅, SrTa₂O₆, LaLuO₃ and a bismuth borate.", "electronic_dielectric_constant": 2.21, "static_dielectric_constant": 4.03, "mean_born_charges_e": {"B": 2.24, "O": -1.58, "Si": 3.27}}, "run_times": ["r²SCAN+rVV10 relaxation, perturbation theory with a field and Allen–Feldman sums in our DFT code (100 atoms): 546 s on 16 vCPUs (Intel Xeon)."]}